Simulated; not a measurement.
{"formula": "Gd5Pt3", "space_group": "P6_3/mcm", "property": "phonon-limited electrical resistivity", "method": {"name": "An attempt at harmonic phonons and their coupling to each spin's electrons by linear response in PBEsol, without spin–orbit coupling", "program": "dft", "known_error": "It leaves out magnons and disorder of the spins, and in our tests it gave 0.24 to 0.79 times the measured resistivities of seven magnets that are ordered at 300 K, and Fe's current a polarisation of 21%, against 77% measured in a film (arXiv:2412.20531), but no crystal in those tests has f electrons among its bands."}, "notes": ["It's in PBEsol since we don't run r²SCAN's linear response on magnets.", "The remaining notes are on the crystal's structure and ground state.", "r²SCAN can choose the wrong magnetic order in a metal."], "values": {"resistivity_300K_microohm_cm": null}, "structure": {"cell": {"a": 8.469, "c": 6.4}, "sites": [["Gd", "4d", "1/3", "2/3", 0], ["Gd", "6g", 0.2555, 0, 0.25], ["Pt", "6g", 0.609, 0, 0.25]], "relaxed_in": "r²SCAN", "starting_structure": "a calculated one from the Open Quantum Materials Database"}, "ground_state": {"method": "r²SCAN", "program": "dft", "energy_above_hull_meV_per_atom": 38, "magnetic_order": "ferromagnetic"}, "notes_on_the_results": {"notes": ["No value is given. In PBEsol it has an imaginary harmonic phonon, of 5.0i meV at Γ. In this magnetic order the crystal may distort, or be held by its atoms' own motion, or the functional may be wrong. A mode this small can also come from too few k-points. Over the two modes of that frequency, Pt has 64% of the atoms' mean square displacement and Gd 36%. That displacement is 72% along c and 28% in the plane of a and b. Of the mean square motion between Pt and its nearest neighbours (Gd), 1% is along the bonds and the rest across them. The run stops at the first phonon past about 2.5i meV, so any that it hadn't reached may be more strongly imaginary. For the linear response, the crystal was first relaxed again in PBEsol, where its volume is 5.0% smaller and its cell's proportions change by 2%. The moments within its atoms' spheres are 3% below the ground state's, and its net moment is 35.80 μB per formula unit, against the ground state's 38.01. PBEsol treats the f electrons of Gd as ordinary band electrons, which is wrong where they are nearly localised."]}, "run_times": {"this_property": ["PBEsol single point (16 atoms, 36 k-points, spin-polarised): 47 s on 4 vCPUs (Intel Xeon).", "PBEsol single point (16 atoms, 288 k-points, spin-polarised): 33 s on 16 vCPUs (Intel Xeon).", "PBEsol relaxation (16 atoms, 150 k-points, spin-polarised, 6 steps): 47 s on 16 vCPUs (Intel Xeon).", "PBEsol DFPT electron–phonon coupling with its ground state and Boltzmann resistivity, stopped early after an imaginary phonon (16 atoms, 6×6×6 k-mesh, 2×2×2 q-mesh, spin-polarised): 67 min on 60 vCPUs (Intel Xeon).", "Together these used 68 vCPU-hours."]}}